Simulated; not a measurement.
{"subject": "a clean grain boundary", "material": "Ta (bcc)", "boundary": "Σ3 (110) twist boundary", "method": "Plane-wave PAW DFT in our DFT code, at 0 K, without vibrations or spin–orbit coupling. The cell is a periodic bicrystal of 33 atoms, with two equivalent boundaries about 13 Å apart. r²SCAN relaxed its atoms (to 0.01 eV/Å, from a shaken start in place of the program's test for saddles) and its third vector, with the other two held at r²SCAN's bulk lattice. The boundary's energy is the bicrystal's excess over the perfect crystal, on the same k-points in the plane. The work of separation is the energy to part one boundary into two faces in the same repeat, so it has no plastic work and no larger reconstruction. The faces are as the cut leaves them, and may keep part of the boundary. r²SCAN relaxed the faces on a coarser mesh, and their energy is on the bicrystal's. The values in PBEsol and RPBE are single points on r²SCAN's structures, scaled evenly to each method's own bulk volume. The bicrystal's mesh has 144 k-points, a Gaussian smearing of 0.15 eV is extrapolated to none, and the smooth cutoff's middle is 450 eV in r²SCAN, 450 eV in PBEsol and 450 eV in RPBE. The search for lower electronic states was on for these energies.", "search": "Potentials only proposed the structures. 1,685 trials, many with annealing, varied the grains' slide and the boundary's number of atoms, in repeats of up to 3 coincidence cells. Most ran on the learned potential NEP89, and the learned potential PET-MAD ranked the best. The first two searches, which were independent, ended on the same energy. No other form came close on the potential, and r²SCAN relaxed this one. The cut is the weakest that the potential found among 16 flat and wavy ones.", "lab_check": "This sort missed its lab check, of clean boundaries in metals. The median of three of our higher-energy boundaries stood for a polycrystal. The energies were measured hot, and ours are at 0 K. Works of separation are unchecked.", "our_tests": "These are of samples from all our crystals. Of 62 boundaries searched again, about three times as long and from other seeds, 4 fell by 3 to 5% in energy and no other by over 1%. In 30, grains 1.7 times as thick changed the energy by 1.3% on average (at most 6.5%), and the excess volume by 0.03 Å (10% of its mean). Relaxing 13 again, with no symmetry and the program's own tolerances and test for saddles, left 12 within 0.5%, while one grain of the other transformed. On six, VASP's r²SCAN was within 3% of our DFT code's in the work of separation, and in the energy within 4%, or 0.003 J/m² for a twin of 0.02.", "geometry": {"disorientation_deg": 60.0, "lower_grain's_directions": {"x": "[1-12]", "y": "[1-1-1]"}, "r²SCAN_lattice_constants_A": [3.305, 3.305, 3.305], "in_series": ["twist on (110), at 70.5° (the twist angle)"]}, "boundary_energy_J_m2": {"r²SCAN": 0.273, "PBEsol": 0.294, "RPBE": 0.258}, "work_of_separation_J_m2": {"r²SCAN": 4.85, "PBEsol": 4.9, "RPBE": 4.2}, "agreement": "The methods agree on the sign of the boundary's energy, and span 13% of r²SCAN's value. The methods agree on the sign of the work of separation, and span 14% of r²SCAN's value.", "r²SCAN_plain_faces": {"about": "r²SCAN relaxed the perfect crystal's slab, 14 Å thick or more and in its smallest repeat, at the flat cut on this plane that the potential found weakest. Where the grains' planes differ, it's the mean of their two slabs. The work to those faces is the work of that cleaving less the boundary's energy.", "work_of_cleaving_the_perfect_crystal_J_m2": 5.13, "work_of_separation_to_those_faces_J_m2": 4.86}, "r²SCAN_form": {"about": "A bond joins atoms within 3.99 Å. An atom is disturbed if its nearest shells, of twelve or more atoms, lie, as a root mean square, over a tenth of the shortest bond from their places in either grain. A hole's radius is the distance from its middle to the nearest nucleus. Counts are for one boundary.", "excess_volume_A3_per_A2": 0.03, "repeat_in_coincidence_cells": 1, "repeat's_area_A2": 23.2, "the_boundary's_plane_is": "no mirror or glide plane", "disturbed_atoms_per_nm2": 17.3, "net_bonds_missing_per_nm2": 0.0, "bonds_cut_in_separation_per_nm2": 51.8, "shortest_distances_A": {"bicrystal": {"Ta–Ta": 2.81}, "bulk": {"Ta–Ta": 2.86}}, "roomiest_hole's_radius_A": {"bicrystal": 1.93, "bulk": 1.85}}, "r²SCAN_sites": {"about": "The 2 most disturbed of the boundary's unlike sites, and then the bulk's.", "columns": ["element", "height_over_the_boundary_A", "in_each_repeat", "bonds", "shortest_bond_A", "mean_bond_A", "voronoi_volume_A3", "bader_charge_e"], "rows": [["Ta", 1.15, 4, 14, 2.82, 3.07, 18.3, 0.02], ["Ta", 1.25, 2, 14, 2.81, 3.08, 18.0, -0.07], ["Ta", "bulk", null, 14, 2.86, 3.05, 18.0, 0.0]]}, "r²SCAN_structure": {"about": "The relaxed bicrystal, in Cartesian Å. One boundary lies at z = 12.88, and the other at about -1.", "cell": [[8.095, 0.0, 0.0], [0.0, 2.862, 0.0], [-4.048, 0.0, 25.766]], "atoms": ["Ta 2.02 0.00 0.09", "Ta 6.07 0.00 2.35", "Ta 3.38 1.91 2.36", "Ta 0.67 0.95 2.36", "Ta 4.72 0.95 4.68", "Ta -0.68 1.92 4.68", "Ta 2.02 0.00 4.70", "Ta 6.07 0.00 7.01", "Ta 3.37 1.92 7.04", "Ta 0.68 0.95 7.04", "Ta 4.72 0.95 9.35", "Ta -0.67 1.91 9.35", "Ta 2.02 0.00 9.37", "Ta 6.07 0.00 11.63", "Ta 3.37 2.03 11.73", "Ta 0.68 0.83 11.73", "Ta -0.68 2.26 14.03", "Ta 4.73 0.60 14.03", "Ta 2.02 1.43 14.13", "Ta -2.02 1.43 16.41", "Ta 0.67 0.48 16.41", "Ta 3.38 2.38 16.41", "Ta 2.02 1.43 18.74", "Ta 4.72 0.49 18.74", "Ta -0.67 2.37 18.74", "Ta 3.38 2.38 21.07", "Ta 0.67 0.48 21.07", "Ta -2.02 1.43 21.07", "Ta 2.02 1.43 23.34", "Ta -3.37 0.60 23.45", "Ta -0.68 2.26 23.45", "Ta 0.68 0.83 25.75", "Ta 3.37 2.03 25.75"]}, "run_times": ["search for the boundary's low forms, on the learned potential NEP89 (in LAMMPS) and the learned potential PET-MAD, 2 runs: 336 to 356 s each on 16 vCPUs (AMD EPYC).", "r²SCAN relaxation of the bulk, in our DFT code (1 atoms): 16 s on 16 vCPUs (AMD EPYC).", "r²SCAN relaxation of one form of the boundary, with single points of it and of the perfect crystal, in our DFT code (33 atoms): 1,150 s on 8 vCPUs (Intel Xeon).", "r²SCAN single points of the bicrystal and the perfect crystal, in our DFT code (33 atoms): 891 s on 16 vCPUs (Intel Xeon 6975P-C).", "search for the weakest cut, on the learned potential PET-MAD (33 atoms): 58 s on 16 vCPUs (AMD EPYC).", "r²SCAN relaxation and single point of the cleaved cell, in our DFT code (33 atoms): 901 s on 16 vCPUs (AMD EPYC 9755).", "PBEsol relaxation of the bulk, in our DFT code (1 atoms): 15 s on 16 vCPUs (AMD EPYC).", "PBEsol single points of the bicrystal and the perfect crystal, in our DFT code (33 atoms): 1,303 s on 8 vCPUs (Intel Xeon).", "PBEsol single point of the cleaved cell, in our DFT code (33 atoms): 686 s on 16 vCPUs (Intel Xeon).", "RPBE relaxation of the bulk, in our DFT code (1 atoms): 19 s on 16 vCPUs (AMD EPYC).", "RPBE single points of the bicrystal and the perfect crystal, in our DFT code (33 atoms): 1,451 s on 8 vCPUs (Intel Xeon).", "RPBE single point of the cleaved cell, in our DFT code (33 atoms): 225 s on 16 vCPUs (AMD EPYC).", "search for the perfect crystal's weakest flat cut, on the learned potential PET-MAD (6 atoms): 19 s on 8 vCPUs (AMD EPYC).", "r²SCAN relaxation and single point of the cleaved cell, in our DFT code (6 atoms): 357 s on 8 vCPUs (Intel Xeon)."]}